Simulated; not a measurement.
{"step": "Ti(CH3)Cp2* → TiCp2* + CH3*", "abbreviations": {"Cp": "cyclopentadienyl, C5H5"}, "face": "Al₃Ti(110)", "about": "Part of a network of reactions for the thermal atomic layer deposition of Al3Ti on itself. The slab was cut from the crystal at rev-vdW-DF2's lattice (a = 3.833, c = 8.610 Å), and is 8.1 Å thick, with its lowest 57% of atoms held and Al outermost. In rev-vdW-DF2 it had the lowest surface energy of 23 endings of 9 low-index faces that aren't polar, each in its smallest cell, at chemical potentials midway between those of the film's equilibria with its two neighbouring solids. In rev-vdW-DF2's tests of this slab with Cl, CO and an adatom, a finer k-mesh than the energies' moved an energy of adsorption by up to 0.03 eV (1.9%), a wider cell (where the site was the same) by 0.007 eV (0.5%), and more held layers by 0.07 eV (4.5%), where the percentages are of those energies' mean size.", "method": "Plane-wave PAW DFT in our DFT code. rev-vdW-DF2 made the structures and vibrations, from starts that learned potentials proposed, and r²SCAN+rVV10, optB88-vdW and RPBE are single points on those structures. optB88-vdW is close kin to rev-vdW-DF2, so their agreement shows little, and RPBE has no dispersion, so it binds large fragments too weakly. A star marks what is adsorbed. Each fragment is alone in its cell on a clean face, where a film that grows is crowded and rough. Energies are electronic, with no zero-point energy unless they say so. The slab is Al88Ti24, with its lowest 64 atoms held, in a cell of 1.87 nm² by 27.5 Å, with a dipole correction. Its k-mesh is 2×2 shifted for structures and 2×2 shifted for energies, which are extrapolated from a Gaussian smearing of 0.2 eV. Each energy had a search for lower electronic states. rev-vdW-DF2's also tested for a magnet, and the other methods have spin only where it found one. Wavenumbers are with the slab held still, so by the reduced mass the stretch of a bond to one of its atoms is too low, by up to about half where that atom is much the lighter. Reactants and products are each at their lowest found, and apart, from runs that aren't among those timed here. Atoms count as bonded within 1.22 times the sum of their covalent radii plus 0.1 Å, and hollows of different stacking aren't told apart.", "search": "The learned potential PET-MAD began 36 scans and 80 guesses with the bonds half made, and refined the lowest, which it also tried at 24 other places. Another learned potential climbed from 32 copies of the lowest tops. DFT tried 4 of the lowest paths, and a lower one may exist. Moves between sites and conformers are taken to be faster than the step. One calculator jumped between all these structures, which is the likely cause of any warning on its trajectory's energy.", "known_errors": ["Against 15 barriers of small molecules on Ru, Rh, Ir and NiAl, derived from measurements (three are those of functionals that match molecular beams, one of them RPBE), the mean absolute error was 0.41 eV (46% of the mean size) in rev-vdW-DF2, 0.50 (55%) in r²SCAN+rVV10, 0.35 (39%) in optB88-vdW and 0.16 (18%) in RPBE. On average rev-vdW-DF2 put the 7 from the gas 0.56 eV (77%) too low, the 5 splittings on the surface 0.29 eV (31%) too low and the 3 recombinations 0.28 eV (22%) too high. In rev-vdW-DF2, 29 differences between them of over 0.2 eV (0.87 on average) were 58% off, and 86% had the right sign. So rev-vdW-DF2 missed our pass mark (0.2 eV and 25%, with differences under 50% off and 85% right in sign). RPBE met it. Trends between faces are barely tested. No measured case had a halogen, a precursor or a large ligand, or was on Mo or a silicide.", "In all 26 whole reactions that were checked against tabulated enthalpies (of metal halides, carbonyls and RuO₄), all four methods put the way from the gaseous precursor to the film too far uphill, by a mean 1.6 to 1.9 eV a molecule (47% to 57% of the mean size). Their spread doesn't show this error, and how it's shared among the steps is unknown.", "A random 162 steps were searched again on PET-MAD alone, about three times as hard and from another seed. In rev-vdW-DF2 its top was over 0.1 eV lower (about 14% of a typical barrier) in 24, and that much higher in 11. Only 10 of the lower ones were converged saddles that lead to the products, and those were at most 0.5 eV lower.", "As a test of the program alone, VASP made r²SCAN+rVV10 single points on the same structures for 1099 steps of smaller fragments without spin. Its barriers differed from our DFT code's by a mean 0.004 eV (0.6% of their mean size), and by at most 0.03."], "outcome": "On the lowest proposed path DFT couldn't converge this step's saddle, so the barrier is only an estimate, which may be too high or too low. The top is no stationary point: DFT relaxed it with its reacting coordinates held where PET-MAD's path was highest, and with springs on any other bond within the adsorbate that was about to part. ", "reaction_energy_eV": {"rev-vdW-DF2": 0.22, "r²SCAN+rVV10": 0.21, "optB88-vdW": 0.24, "RPBE": 0.15, "range": "0.09 eV, 44% of their mean size (0.03 eV without RPBE)", "signs": "agree"}, "in_rev-vdW-DF2": {"apart": {"Ti(CH3)Cp2*": "Ti to 2 Al; C to 1 Al", "TiCp2*": "Ti to 5 Al; C to 1 Al (×2)", "CH3*": "C to 1 Al"}, "at_the_top": {"bonds_to_the_slab_Å": {"Ti1–Al(s)": [2.98], "C2–Al(s)": [2.04]}, "own_bonds_Å": {"Ti1–C6": 2.36, "Ti1–C8": 2.33, "C6–C8": 1.42, "Ti1–C10": 2.32, "C8–C10": 1.43, "Ti1–C12": 2.36, "C10–C12": 1.42, "Ti1–C14": 2.37, "C6–C14": 1.42, "C12–C14": 1.42, "Ti1–C16": 2.37, "Ti1–C18": 2.35, "C16–C18": 1.42, "Ti1–C20": 2.31, "C18–C20": 1.43, "Ti1–C22": 2.34, "C20–C22": 1.42, "Ti1–C24": 2.36, "C16–C24": 1.43, "C22–C24": 1.41}, "bader_charge_e": -0.41, "bader_charges_e": {"Ti1": 1.41, "C2": -0.67, "C6": -0.13, "C8": -0.15, "C10": -0.17, "C12": -0.16, "C14": -0.15, "C16": -0.14, "C18": -0.16, "C20": -0.19, "C22": -0.14, "C24": -0.13}, "work_function_eV": {"clean": 4.31, "with_it": 3.66}, "moment_of_the_cell_μB": 0.83, "largest_move_of_a_slab_atom_Å": 0.32}}, "notes": ["Whatever has over nine atoms other than H is in a wider cell than the rest. Each energy is taken against its own cell's clean slab.", "In r²SCAN+rVV10, optB88-vdW, RPBE the top lies below the reactants or the products, so the barrier is only the rise to the higher of those."], "run_times": ["a search for a fragment's poses with the learned potential PET-MAD (137 atoms): 1,064 s on 16 vCPUs (Intel Xeon).", "a search for a step's saddles with the learned potential PET-MAD (137 atoms): 2,926 s on 16 vCPUs (Intel Xeon).", "rev-vdW-DF2 search for a saddle and its ends in our DFT code, with the learned potential PET-MAD choosing the steps, 2 runs (137 atoms): 478 to 8,952 s each on 16 vCPUs (AMD EPYC, Intel Xeon).", "rev-vdW-DF2 relaxation of a slab in our DFT code (112 atoms): 39 s on 16 vCPUs (AMD EPYC).", "rev-vdW-DF2 single point on a slab in our DFT code, with a search for lower electronic states, 3 runs (112 to 137 atoms): 21 to 200 s each on 16 vCPUs (AMD EPYC).", "r²SCAN+rVV10 single point on a slab in our DFT code, with a search for lower electronic states, 2 runs (112 to 137 atoms): 121 to 834 s each on 16 vCPUs (AMD EPYC).", "optB88-vdW single point on a slab in our DFT code, with a search for lower electronic states, 2 runs (112 to 137 atoms): 41 to 484 s each on 16 vCPUs (AMD EPYC, Intel Xeon).", "RPBE single point on a slab in our DFT code, with a search for lower electronic states, 2 runs (112 to 137 atoms): 27 to 206 s each on 16 vCPUs (AMD EPYC).", "searches for saddles and their ends with a learned potential, and not DFT (137 atoms): 33 s on one shared H100.", "rev-vdW-DF2 force constants of an adsorbate by finite differences in our DFT code, 5 runs (137 atoms): 1,031 to 1,455 s each on 16 vCPUs (AMD EPYC)."]}